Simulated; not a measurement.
{"formula": "W3Te2Se4", "space_group": "P-6m2", "property": "point defect", "of": {"defect": "Te on Se's site", "site": ["Se", "2g", 0, 0, 0.4079]}, "method": {"name": "r²SCAN+rVV10 supercell at one k-point, searched from several starting structures in PBEsol, corrected for its size, and set against HSE06's band edges", "program": "VASP 6.6.1, with our DFT code for the band edges and the permittivity, and pydefect 0.10.1 for the correction"}, "notes": ["Charges from +2 to −2 were calculated, in a supercell of 81 atoms whose images lie 10.1 Å apart. There, at one mean-value k-point, away from Γ, VASP relaxed 16 defect structures with PBEsol, and then, with r²SCAN+rVV10, the best at each charge that the defect held. A relaxation stops, often at its first step in the second functional, once it is predicted to gain under 4 meV more in the first or 8 meV in the second, and that gain is counted. One that runs out of steps may have up to 50 meV left. The size correction (after Kumagai and Oba) uses a static permittivity of 6.0 to 16.1 by axis. Of two sites it is on the one that is lowest at a charge of 0, by 0.00 eV in PBEsol. Its other charges were started only there, and on another site its levels may differ.", "The remaining notes are on the crystal's structure and ground state.", "Without spin–orbit coupling, a narrow gap in r²SCAN+rVV10 of a compound of Sb, Te, Hg or Tl can be too wide as well as too narrow.", "With spin–orbit coupling a gap in r²SCAN+rVV10 is usually too narrow, so it needn't be nearer the real one than the gap without."], "caution": "Some of these results are doubtful; see the notes after them.", "structure": {"cell": {"a": 3.373, "c": 20.91}, "sites": [["W", "1a", 0, 0, 0], ["W", "2h", "1/3", "2/3", 0.3295], ["Te", "2h", "1/3", "2/3", 0.0893], ["Se", "2g", 0, 0, 0.251], ["Se", "2g", 0, 0, 0.4079]], "relaxed_in": "r²SCAN+rVV10", "starting_structure": "a calculated one from the Alexandria database"}, "values": {"host_band_gap_eV": 1.09, "stable_charges": [0], "transition_levels": [], "formation_energy_with_fermi_level_at_valence_band_top_eV": {"0": 0.02, "-1": 1.38}, "formation_energy_with_fermi_level_in_mid_gap_eV": 0.02, "growth_for_these_energies": {"favours_the_defect": "most", "chemical_potentials_from_elements_at_0_K_eV": {"Te": 0.0, "Se": -0.75}, "in_equilibrium_with": ["the phases into which the crystal would decompose, in its place", "solid WSe₂ from the Materials Project", "solid WTe₂ from the Materials Project"]}}, "ground_state": {"method": "r²SCAN+rVV10", "program": "our DFT code", "energy_above_hull_meV_per_atom": 50, "magnetic_order": "none"}, "notes_on_the_results": {"notes": ["Aligned by the mean electrostatic potential, HSE06's valence-band top lies 0.15 eV below r²SCAN+rVV10's, and its conduction-band bottom 0.14 eV above r²SCAN+rVV10's, whose gap is 0.80 eV with the supercell's settings. These values leave out spin–orbit coupling, which narrows the ground state's gap by 0.24 eV. Unless it is said below, a deep level stays put while those edges move, so its depth changes by that edge's shift.", "The defect is neutral at every Fermi level, with no level in the gap. No negative state was found to be stable in the gap (though the crossing (0/−1) lies only 0.27 eV inside the conduction band).", "At a charge of 0, it has 3 W at 2.71 Å, where Se had 3 W at 2.55 Å.", "These energies put the crystal 50 meV per atom above its competing phases of other formulas, so it is taken as level with them, which narrows the chemical potentials' range or fixes them.", "At a charge of −1, where it isn't stable, the last carriers may be the band's own, which only so small a cell holds near the defect. An electron that might trap itself beside it wasn't sought. Only the nearest neighbours are listed, so longer bonds may be left out."], "on_the_method": {"known_error": "This sort of defect wasn't checked systematically, but donors' levels deeper than 0.1 eV were 0.4 eV from measured ones on average, and anion vacancies' 0.6 eV; formation energies were 0.5 eV off for Schottky and Frenkel pairs, nearly all in halides, and a like calculation of neutral oxygen vacancies was 0.8 eV off."}}, "run_times": {"this_property": ["Our DFT code, r²SCAN single point, 2 runs (9 atoms): 12 s (98 k-points) and 16 s (242 k-points) on 4 vCPUs (AMD EPYC).", "Our DFT code, r²SCAN single point with band energies, 2 runs (9 atoms, 98 k-points): 12 s (bands at 6 k-points) and 16 s (bands at 39 k-points) on 4 vCPUs (AMD EPYC).", "Our DFT code, HSE06 single point with band energies (9 atoms, 128 k-points, bands at 3 k-points): 1.8 min on 16 vCPUs (AMD EPYC).", "Our DFT code, r²SCAN single point with band energies (9 atoms, 162 k-points, bands at 4 k-points): 12 s on 4 vCPUs (AMD EPYC).", "Our DFT code, r²SCAN DFPT Γ-point phonons, permittivity and Born charges with their ground state (9 atoms, 242 k-points, further k-points of its own for the field's response): 75 s on 16 vCPUs (AMD EPYC).", "pydefect, finite-size charge corrections, 13 runs: 3 s each on 4 vCPUs (AMD EPYC), summing to 39 s.", "Its runs, timed or not, include those on the perfect crystal, and any on an element, but not those behind its hull of competing phases."]}}